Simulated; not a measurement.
{"material": "amorphous Zr₅₇Al₄₃ oxide", "family": "amorphous high-κ oxides", "design": {"base": "Zr", "second": "Al", "second_percent": 43, "third": null, "third_percent": 0, "fourth": null, "fourth_percent": 0, "nitrogen": 0}, "nominal_atomic_percent": {"Al": 15.44, "O": 64.09, "Zr": 20.47}, "method": "One cell of this glass, which learned potentials quenched from the melt and DFT then relaxed. One cell's values scatter about the glass's. Springs kept the hot anions from pairing. So fast a quench leaves more disorder than a real glass has, and the composition may really crystallise or unmix. VASP then calculated the cells in r²SCAN+rVV10 at one k-point, without spin. A cell counts as relaxed if no force is over 0.15 eV/Å. A learned potential proposes how the ions follow a strain or a field, and directions in which it slides are pinned. That can leave one cell's modulus a fifth too high. The moduli are Voigt's averages, an upper bound. Neighbours are counted within 1.32 times the cation's usual distance to its three nearest anions, and their means are over the cations. The mean bond length averages each kind of bond's median. The formation energy is from the elements' crystals and molecules, whose runs had their own cutoff and k-meshes, with no correction. The electrons' responses are plain r²SCAN's. The spectrum is of independent electrons on a finer mesh, with the empty bands raised by HSE06's shift. Tauc's line is fitted where α is 30,000 to 200,000 per cm, and no gap is given where it ends well below the cells' lowest transitions. The index is at 633 nm, from ε∞ in a finite field, with that spectrum's dispersion.", "check_against_measurements": {"summary": "Against measurements on dense films and bulk glasses of oxides and oxynitrides, this method's mean error, and its root-mean-square error in a change, were: density 1% low and 5% (45 cases); Young's modulus 18% low and 21% (29 cases); index 1% high and 3% (34 cases); dielectric constant κ 3% low and 37% (76 cases); Tauc gap 13% low and 23% (31 cases, and 1 with no value). Over amorphous materials of all sorts, they were 1% high and 2% for 50 bond lengths, and 1% high and 13% for 53 coordination numbers. No formation energy or thermal conductivity was compared.", "properties": {"density": {"bar": "met", "least_change_taken_as_resolved": "12%"}, "Young's modulus": {"bar": "missed, with an error in a change of 21% (23% among films), against a bar of 11% and 64% for predicting no change", "least_change_taken_as_resolved": "26%"}, "refractive index": {"bar": "missed, with an error in a change of 4.1% among films, against a bar of 3.5% and 19% for predicting no change", "least_change_taken_as_resolved": "7%"}, "dielectric constant κ": {"bar": "missed, with an error in a change of 37% (45% among films), against a bar of 15% and 90% for predicting no change", "least_change_taken_as_resolved": "57%"}, "Tauc gap": {"bar": "missed, with an error in a change of 23%, against a bar of 9% and 39% for predicting no change", "least_change_taken_as_resolved": "26%"}, "mean bond length": {"bar": "missed, with an error in a change of 2.7% among films, against a bar of 2% and 22% for predicting no change", "least_change_taken_as_resolved": "4%"}, "mean coordination number": {"bar": "missed, with an error in a change of 13% (15% among films), against a bar of 10% and 69% for predicting no change", "least_change_taken_as_resolved": "17%"}}}, "known_limit": "In the comparison with measurements, five of nine films with much La or Zr had a calculated κ of 1.6 to 1.8 times the measured one, though two of LaLuO₃ had a third too little. So a rise in κ that comes from adding either may not be real.", "atoms_in_the_cell": {"Al": 16, "O": 66, "Zr": 21}, "density_g_per_cm3": 4.627, "youngs_modulus_gpa": 143.565, "mean_coordination": 5.73, "mean_bond_length_angstrom": 2.027, "formation_energy_ev_per_atom": -3.463, "static_dielectric_constant": 19.064, "refractive_index": 2.007, "tauc_gap_ev": 5.321, "bulk_modulus_gpa": 118.056, "shear_modulus_gpa": 55.331, "electronic_dielectric_constant": 3.912, "hse06_gap_between_levels_at_gamma_ev": 5.171, "failures": [], "structure_from_the_learned_potential": {"cubic_cell_side_angstrom": 10.712, "positions_angstrom": {"Al": [[1.124, 8.212, 8.17], [10.365, 3.263, 2.809], [2.489, 2.228, 2.124], [9.334, 7.072, 6.99], [5.223, 0.878, 0.859], [0.661, 1.636, 7.18], [7.234, 1.931, 10.124], [2.165, 7.532, 10.56], [3.008, 1.737, 9.623], [8.742, 5.61, 1.284], [5.097, 6.629, 0.887], [3.203, 4.511, 0.148], [5.926, 6.742, 7.171], [2.289, 0.782, 4.414], [2.308, 4.865, 3.123], [2.221, 5.935, 5.804]], "O": [[4.216, 10.508, 7.628], [7.313, 8.006, 3.221], [7.687, 7.056, 7.584], [1.726, 9.23, 6.705], [8.647, 8.796, 9.997], [6.275, 1.866, 5.379], [2.482, 8.702, 9.204], [4.137, 0.497, 10.196], [5.816, 6.217, 8.979], [9.918, 4.876, 2.402], [9.206, 7.839, 5.364], [3.214, 9.95, 4.264], [3.675, 1.835, 4.838], [10.134, 8.577, 7.584], [4.867, 6.152, 2.565], [4.926, 4.988, 0.214], [9.916, 2.063, 1.564], [2.066, 2.093, 0.423], [7.252, 4.849, 1.982], [6.833, 2.187, 2.934], [7.14, 0.605, 0.714], [6.885, 0.771, 8.815], [1.093, 0.867, 5.644], [7.622, 9.984, 6.943], [9.024, 9.911, 1.801], [1.633, 6.42, 2.752], [0.58, 5.761, 5.073], [8.6, 5.549, 10.236], [0.53, 8.594, 4.004], [8.972, 1.861, 9.508], [5.444, 5.03, 6.852], [2.701, 4.457, 6.946], [3.164, 4.852, 4.617], [3.279, 4.038, 1.84], [3.917, 7.726, 0.279], [2.186, 5.727, 10.191], [5.495, 10.064, 5.405], [0.449, 7.618, 9.826], [8.269, 5.44, 4.463], [3.427, 3.469, 9.466], [0.082, 3.771, 9.796], [4.302, 1.791, 2.225], [1.715, 0.829, 2.812], [6.199, 8.989, 10.068], [10.049, 0.458, 7.325], [9.157, 10.486, 4.587], [1.597, 1.443, 8.665], [0.143, 3.286, 7.337], [1.584, 8.601, 1.25], [8.153, 3.475, 6.745], [9.318, 2.545, 4.031], [5.74, 2.551, 0.277], [5.182, 10.108, 1.897], [6.766, 7.183, 0.894], [4.712, 8.005, 7.571], [4.919, 2.555, 7.552], [9.989, 5.653, 7.813], [6.159, 7.378, 5.468], [1.353, 3.37, 3.074], [5.757, 4.213, 4.234], [7.026, 10.418, 3.43], [3.01, 7.416, 5.041], [10.474, 10.54, 10.122], [1.656, 6.668, 7.416], [7.162, 3.546, 9.239], [9.504, 7.205, 1.696]], "Zr": [[7.027, 9.255, 1.415], [2.251, 8.327, 3.183], [10.152, 6.592, 3.771], [4.402, 9.249, 9.329], [1.247, 4.85, 8.334], [8.608, 0.889, 2.859], [6.473, 6.282, 3.803], [5.295, 0.754, 3.78], [7.704, 3.456, 4.874], [10.335, 8.777, 0.586], [10.585, 9.733, 5.816], [0.129, 1.794, 10.449], [3.684, 9.02, 6.132], [5.602, 3.762, 2.012], [9.081, 3.92, 8.484], [5.911, 0.736, 7.063], [5.358, 4.196, 8.828], [7.441, 9.149, 5.014], [7.503, 7.141, 9.662], [8.767, 10.46, 8.687], [4.325, 3.607, 5.783]]}}, "structure_relaxed_by_dft": {"cubic_cell_side_angstrom": 10.689, "positions_angstrom": {"Al": [[1.189, 8.178, 8.121], [10.169, 3.433, 2.73], [2.46, 2.196, 2.107], [9.538, 6.789, 6.669], [5.233, 0.822, 0.813], [0.69, 1.53, 7.154], [7.25, 1.917, 10.097], [2.228, 7.519, 10.473], [3.066, 1.768, 9.556], [8.427, 5.891, 1.399], [5.155, 6.718, 0.908], [3.24, 4.526, 0.225], [5.99, 6.668, 7.154], [2.266, 0.654, 4.343], [2.252, 4.781, 3.112], [2.086, 5.915, 5.879]], "O": [[4.255, 10.437, 7.561], [7.158, 7.952, 3.228], [7.819, 6.898, 7.405], [1.844, 9.143, 6.644], [8.724, 8.824, 10.008], [6.081, 1.946, 5.337], [2.493, 8.777, 9.176], [4.164, 0.497, 10.124], [5.971, 6.13, 8.936], [9.642, 5.071, 2.523], [9.17, 7.885, 5.174], [3.309, 9.86, 4.158], [3.576, 1.799, 4.737], [10.235, 8.33, 7.382], [4.504, 6.831, 2.593], [4.944, 5.04, 0.331], [9.782, 2.173, 1.527], [2.12, 2.129, 0.394], [6.999, 5.032, 2.171], [6.813, 2.206, 2.918], [7.13, 0.604, 0.686], [6.864, 0.79, 8.781], [1.114, 0.776, 5.606], [7.599, 9.961, 6.935], [9.092, 9.988, 1.785], [1.512, 6.324, 2.902], [0.28, 6.068, 5.435], [8.59, 5.594, 10.346], [0.748, 8.603, 3.934], [8.989, 1.786, 9.464], [5.39, 4.981, 6.8], [2.602, 4.312, 6.96], [2.903, 4.776, 4.68], [3.35, 4.018, 1.928], [4.014, 7.675, 0.049], [2.155, 5.704, 10.304], [5.511, 10.081, 5.375], [0.493, 7.652, 9.805], [7.828, 5.453, 4.76], [3.438, 3.537, 9.483], [0.085, 3.727, 9.81], [4.27, 1.704, 2.164], [1.652, 0.816, 2.763], [6.298, 8.914, 10.007], [10.114, 0.297, 7.339], [9.179, 10.488, 4.6], [1.662, 1.459, 8.614], [0.103, 3.159, 7.327], [1.736, 8.429, 1.294], [8.075, 3.281, 6.726], [9.225, 2.668, 4.009], [5.718, 2.535, 0.233], [5.235, 10.024, 1.836], [6.891, 7.127, 0.856], [4.742, 7.913, 7.637], [4.837, 2.522, 7.591], [10.031, 5.55, 7.897], [5.983, 7.494, 5.519], [1.21, 3.408, 2.857], [5.446, 4.226, 4.112], [7.049, 10.422, 3.41], [3.029, 7.297, 5.075], [10.576, 10.538, 10.132], [1.81, 6.586, 7.561], [7.2, 3.533, 9.254], [9.44, 7.4, 1.75]], "Zr": [[7.14, 9.223, 1.379], [2.64, 8.11, 3.127], [10.286, 6.845, 3.639], [4.46, 9.207, 9.301], [1.281, 4.768, 8.432], [8.646, 0.913, 2.911], [6.18, 6.308, 3.913], [5.247, 0.691, 3.743], [7.547, 3.477, 4.87], [10.462, 8.847, 0.588], [10.663, 9.591, 5.741], [0.157, 1.807, 10.486], [3.824, 8.912, 6.123], [5.586, 3.638, 2.011], [9.097, 3.806, 8.381], [5.898, 0.765, 7.032], [5.391, 4.176, 8.832], [7.468, 9.147, 4.983], [7.685, 7.117, 9.493], [8.735, 10.443, 8.657], [4.189, 3.537, 5.784]]}}, "run_times": ["melt and quench on the learned potential PET-MAD-S 1.6 (with VASP's single points, to correct its pressure), 6 runs (103 atoms): 2,852 to 9,627 s each on 4 vCPUs (AMD EPYC, Intel Xeon).", "r²SCAN+rVV10 relaxation in VASP, 6 runs (103 atoms): 255 to 843 s each on 16 vCPUs (AMD EPYC, Intel Xeon).", "r²SCAN response to a field in VASP, 4 runs (103 atoms): 920 to 2,273 s each on 16 vCPUs (AMD EPYC, Intel Xeon).", "r²SCAN+rVV10 force constants in VASP, 4 runs (103 atoms): 579 to 1,008 s each on 16 vCPUs (AMD EPYC).", "r²SCAN+rVV10 elastic constants in VASP, 6 runs (103 atoms): 752 to 1,471 s each on 16 vCPUs (AMD EPYC, Intel Xeon).", "HSE06 levels in VASP, 4 runs (103 atoms): 160 to 267 s each on 16 vCPUs (AMD EPYC, Intel Xeon).", "r²SCAN optical spectrum in VASP, 4 runs (103 atoms): 547 to 759 s each on 16 vCPUs (AMD EPYC, Intel Xeon)."]}